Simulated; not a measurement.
{"formula": "KAgP2O6", "space_group": "P2_1/c", "property": "refractive index and optical absorption", "method": {"name": "r²SCAN by independent particles, moved to HSE06's gap, without excitons, local fields, phonons or spin–orbit coupling", "program": "dft", "known_error": "In our tests on 54 crystals with direct gaps over 1.2 eV, it missed the refractive index measured below the gap by 3% on average, while Abbe numbers were about a quarter too high, and absorption near the edge was often only half the measured."}, "notes": ["The remaining notes are on the crystal's structure and ground state.", "r²SCAN puts Cu's and Ag's filled d levels too high, so such a compound's gap is typically 0.8 to 1.5 eV too narrow, and can close."], "values": {"refractive_index_at_long_wavelengths": 1.59, "electronic_permittivity": 2.54, "refractive_index_at_589_nm": 1.61, "refractive_index_at_589_nm_by_polarisation": {"at 13° from c": 1.6, "along b": 1.6, "at 18° from a": 1.62}, "birefringence_at_long_wavelengths": 0.023, "birefringence_at_589_nm": 0.023, "abbe_number": 69, "onset_of_direct_absorption_at_1_per_μm_eV": 5.62, "onset_above_band_gap_eV": 0.84, "onset_of_direct_absorption_at_10_per_μm_eV": 7.96, "direct_absorption_at_589_nm_per_μm": 0, "efficiency_of_an_ideal_solar_cell_0.5_μm_thick_by_direct_absorption_percent": 0.0}, "structure": {"cell": {"a": 6.007, "b": 13.156, "c": 7.502, "beta": 94.71}, "sites": [["K", "4e", 0.2047, 0.1715, 0.2689], ["Ag", "4e", 0.311, 0.0264, 0.6925], ["P", "4e", 0.187, 0.6313, 0.8505], ["P", "4e", 0.3498, 0.674, 0.4953], ["O", "4e", 0.0393, 0.1518, 0.5898], ["O", "4e", 0.177, 0.6718, 0.6478], ["O", "4e", 0.2369, 0.6245, 0.3339], ["O", "4e", 0.2849, 0.527, 0.8631], ["O", "4e", 0.3675, 0.7051, 0.9559], ["O", "4e", 0.4206, 0.1449, 0.9341]], "relaxed_in": "r²SCAN", "starting_structure": "a measured one from the Crystallography Open Database"}, "ground_state": {"method": "r²SCAN", "program": "dft", "energy_above_hull_meV_per_atom": 0, "magnetic_order": "none"}, "notes_on_the_results": {"notes": ["Every transition is moved up by 1.38 eV, which makes the least direct gap 4.78 eV, as in HSE06. That is also its band gap.", "The transition across r²SCAN's least direct gap, at Γ, is forbidden or nearly so: its Kane energy 2|p|²/m is under 0.01 eV. No transition at that point up to 3.0 eV higher has a mean Kane energy of 1 eV.", "Direct absorption that is under 1 per μm, but can still matter in a thick piece, begins at the least direct gap of 4.78 eV.", "Some polarisation reaches 1 per μm at 5.49 eV, and at 5.70 eV all of them do, a spread of 0.21 eV. The first polarisation lies along b and the last at 16° from a, 90° apart.", "Up to 12 eV, the mean ε₂, smoothed by 0.1 eV, has a peak of 3.1 at 11.6 eV.", "The onsets share the error of HSE06's gap. In our tests on crystals other than halides to which it gave 4 to 6 eV, HSE06 missed 14 measured band gaps by 0.4 eV on average, nearly always too narrow, and 28 edges of absorption by as much, either way."]}, "run_times": {"this_property": ["HSE06 single point with band energies (40 atoms, 12 k-points, bands at 6 k-points): 37 s on 16 vCPUs (AMD EPYC).", "r²SCAN single point with independent-particle optics (40 atoms, 36 k-points, 18-point k-mesh for the optics, 272 bands, k·p interpolation between the k-points): 45 s on 16 vCPUs (AMD EPYC).", "r²SCAN single point with independent-particle optics (40 atoms, 36 k-points, 1 k-point for the optics, 64 empty bands): 26 s on 16 vCPUs (AMD EPYC).", "Together these used 29 vCPU-minutes."]}}